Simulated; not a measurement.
{"formula": "TlPuO2(CO3)", "space_group": "P6_3/mmc", "property": "effective masses", "method": {"name": "r²SCAN without spin–orbit coupling or phonons, as the bare bands' conductivity masses, averaged over each edge's carriers at 300 K", "program": "The DFT code and BoltzTraP2 26.3.1"}, "notes": ["A carrier's mass is the harmonic mean over directions.", "The distance to the next band is the least at one k-point, among the states within 0.1 eV of the edge.", "The masses are averaged over magnetic domains.", "The moments are held in their order, which a real crystal may have lost at 300 K. Another order, even of nearly the same energy, can halve or double a heavy mass.", "Values are capped at 50 mₑ. A heavier mass is only rough, and the interpolation's noise can make it far too light.", "In reality an actinide's 5f bands are much changed by spin–orbit coupling and by correlation, which are left out, so the figures for any edge that is made of them are only a rough guide.", "The remaining notes are on the crystal's structure and ground state.", "A partly filled 5f shell has several states in r²SCAN, and a calculation can end in one that is up to 0.1 eV per atom above the lowest, with another gap and another ranking of the magnetic orders.", "r²SCAN puts the filled 5f levels of plutonium too high and the empty ones too low, so the real gap may be much wider than r²SCAN's, as it was by 1.5 to 2 eV in our tests of three dioxides.", "With spin–orbit coupling a gap in r²SCAN is usually too narrow, so it needn't be nearer the real one than the gap without.", "r²SCAN can choose the wrong magnetic order, or give one to a crystal that really has none."], "caution": "Some of these results are doubtful; see the notes after them.", "structure": {"cell": {"a": 5.104, "c": 10.638}, "sites": [["Tl", "2a", 0, 0, 0], ["Pu", "2c", "1/3", "2/3", 0.25], ["C", "2d", "1/3", "2/3", 0.75], ["O", "4f", "1/3", "2/3", 0.0805], ["O", "6h", 0.8119, 0.6238, 0.25]], "relaxed_in": "r²SCAN", "starting_structure": "a calculated one, made by putting other elements into a structure from the Materials Project or the Crystallography Open Database and relaxing it with the learned potential PET-OMat"}, "values": {"electron_mass_mₑ": 11, "electron_masses_by_direction_mₑ": {"in the ab plane": 7.8, "along c": 38}, "electron_density_of_states_mass_mₑ": 14, "effective_density_of_conduction_states_at_300_K_per_cm3": 1.4e+21, "distance_to_the_next_conduction_band_of_its_spin_eV": 0.0, "hole_mass_mₑ": 43, "hole_masses_by_direction_mₑ": {"in the ab plane": 29, "along c": "over 50"}, "hole_density_of_states_mass_mₑ": 28, "effective_density_of_valence_states_at_300_K_per_cm3": 3.6e+21, "distance_to_the_next_valence_band_of_its_spin_eV": 0.0}, "ground_state": {"method": "r²SCAN", "program": "dft", "energy_above_hull_meV_per_atom": 0, "magnetic_order": "antiferromagnetic"}, "notes_on_the_results": {"notes": ["Two bands of one spin meet at the conduction bottom, to within 5 meV.", "Holes: 28.7 mₑ in the ab plane and 6300 along c, with a harmonic mean of 42.9. Their density-of-states mass, with all bands and valleys, is 27.6 mₑ. Two bands of one spin meet at the edge, to within 5 meV.", "The gap of these bands, 2.10 eV, is well under HSE06's, 4.49, so their edges may be other states than the real ones, or have other shapes.", "The magnetic cell is twice as large as the crystal's primitive cell. That folds the bands, so the next band can be the same one, brought from another wavevector.", "The remaining notes are on the crystal's structure and ground state.", "The ground state's moments on plutonium are the spins alone, without the orbital moments that spin–orbit coupling brings. The real moments on plutonium, and their order, may be quite different, or they may vanish."], "on_the_method": {"known_error": "We have no test on magnets or on bands as narrow as its electrons' and holes', whose masses depend strongly on the functional, and whose real carriers often hop as small polarons."}}, "run_times": {"this_property": ["r²SCAN single point with band energies, 6 runs (32 atoms, 128 k-points, spin-polarised): from 57 s (bands at 85 k-points) to 10 min (bands at 320 k-points) on 16 vCPUs, summing to 27 min.", "BoltzTraP2, band interpolation and Boltzmann transport (32 atoms, 24 bands, 250 irreducible k-points): 8 s on 4 vCPUs (AMD EPYC).", "Together these used 7.3 vCPU-hours."]}}